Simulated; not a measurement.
{"material": "amorphous SiO₂/largely crystalline HfO₂ with an oxide layer of 50% Dy and 50% La, at 3.6×10¹⁴ cations/cm²", "family": "thinner and thicker dipole layers between amorphous silica and largely crystalline hafnia", "design": {"dopant": "La", "codopant": "Dy", "share": 50, "cations": 4}, "added_cations_1e14_per_cm2": {"Dy": 1.81, "La": 1.81}, "method": "Learned potentials made this structure. NEP89 quenched the two films, and PET-MAD relaxed them, and then, with every mass set to 25 u, melted the middle of the stack at 5000 K, held it at 3200 K for 4.5 ps, cooled it to 1400 K in 9 ps and then to 100 K, and relaxed it. r²SCAN in our DFT code at 500 eV (PAW, Γ point, dipole correction) then relaxed it for up to 12 steps, towards 0.12 eV/Å. Atoms tagged 0 stayed where the potentials put them, and those tagged 2 moved as one body. The undoped stacks' and crystalline oxides' values were calculated beforehand in our DFT code, with the same PAW files. A threshold shift is the vacuum step of a blank, which is the same stack with a layer of HfO₂, less this stack's. The learned potential is poor for open 4f shells, so it melted Y in place of Dy, and only the DFT relaxation tells the two apart. There Dy is trivalent, with its 4f electrons held in the core, so their levels are left out of the gap. The blank's layer has as many cations as this one. What HSE06 adds to the blank is taken from a blank with eight. No cell was tested for whether bonds still join the silica to the hafnia.", "check_against_measurements": "At this dose the method failed its check. With La, Al and Y, mean shifts from the blank were 0.165 V off, where predicting no shift gives 0.166, though the three came out in the measured order. From the stack with no layer, which wasn't the check's zero, they were 0.05 V off. The measured values were interpolated or scaled from other doses, and the other elements and quantities are unchecked at this one. Measured with Dy alone, in other stacks: about −0.25 V from a 1 nm cap, of which an unknown share reached the interface (Van Elshocht et al., Journal of Vacuum Science and Technology B 27, 209, 2009). Measured with La alone, in other stacks: −55 mV for each 10¹⁴/cm² (Suarez-Segovia et al., IEEE Electron Device Letters), and −0.35 V from a cap of unknown dose (Sato et al., VLSI Symposium 2008).", "limits": "There is no silicon channel, gate metal or fixed charge, and the layer was put at the interface by hand. The potentials have no explicit long-range electrostatics. PET-MAD's energies favour large dipoles more than r²SCAN's do, so it probably exaggerates differences between layers. The slab's free faces can set its gap. The melt's height is fixed by an assumed volume for each oxide, which the added thickness mostly repeats.", "note": "This is one small glass. Its step scatters from glass to glass by 0.6 to 1.2 V, depending on the layer, so only the mean of many is a prediction. A state's shares are as our DFT code divides it among the atoms, and another division would give other shares.", "caution": "Some of these results are doubtful; see the notes after them.", "zero_of_the_shifts": "The blank only adds HfO₂ to HfO₂, which should shift nothing, yet its vacuum step lies 0.21 ± 0.05 V from that of the stack with no layer, for an unknown cause. So the zero of these shifts is unsure by about that much, and those from the blank were mostly more negative than the measured ones.", "threshold_shift_of_all_cells_V": {"mean": -0.312, "standard_error": 0.072, "cells": 128, "mean_from_the_stack_with_no_layer": -0.099}, "r2SCAN": {"vacuum_step_hafnia_less_silica_eV": -2.15, "slab_gap_eV": 3.523, "highest_filled_state_shares": {"O": 0.94, "Si": 0.02, "Hf": 0.01, "La": 0.03, "Dy": 0.0}, "lowest_empty_state_shares": {"O": 0.4, "Si": 0.0, "Hf": 0.6, "La": 0.0, "Dy": 0.0}, "threshold_shift_V": 0.837, "largest_force_left_eV_per_angstrom": 0.117, "dopants": {"Dy": {"effective_coordination_number": 5.81, "oxygen_bond_angstrom": 2.296, "share_of_its_oxygens_on_Si": 0.15, "share_of_its_oxygens_on_Hf": 0.85}, "La": {"effective_coordination_number": 4.47, "oxygen_bond_angstrom": 2.324, "share_of_its_oxygens_on_Si": 0.67, "share_of_its_oxygens_on_Hf": 0.33}}, "Si_O_Si_bridges": 43, "oxygens_on_one_Si": 10, "O_O_bonds": 0}, "structure_from_the_learned_potentials": {"cell_angstrom": [10.5, 10.5, 28.0], "elements": "O Si O Si O O O Si Si Si Si O O O O O O O Si O O O O O O O O Si Si O O O Si Si Si Si O O O O O Si O Si Si O O Si O O O Si Si Si O O Si O O O O O O O O O O Si Si O O Si O O O O Hf O Hf O Hf O O O O O O O Hf O O O O Hf O Hf Hf Hf Hf Hf O O O O O O O O Hf Hf O O O O O O O O Hf Hf O O Hf O Hf O O Hf O Hf O Hf O O Hf O Hf O Hf Hf O Hf O O La O Dy O O Dy La O O O", "tags": "1110001101110111100011001101110100101100111100011110000000010000010000011221121111111212211212212211222212111121112221121222222221121121221211221111111111", "positions_angstrom": [[8.242, 7.589, 11.626], [3.676, 2.08, 12.222], [6.629, 2.612, 10.002], [8.991, 2.382, 6.532], [5.299, 9.043, 7.431], [9.316, 6.219, 5.446], [5.012, 1.519, 13.0], [8.85, 1.618, 11.737], [4.609, 7.704, 8.014], [2.389, 4.708, 11.619], [7.245, 3.818, 10.938], [1.648, 0.22, 10.583], [9.418, 9.768, 7.793], [6.521, 2.598, 14.961], [7.282, 5.132, 9.985], [2.921, 6.231, 11.453], [4.366, 5.207, 9.676], [3.86, 3.095, 8.319], [1.38, 1.75, 6.891], [6.755, 5.609, 5.438], [3.574, 3.713, 12.306], [4.542, 7.728, 9.647], [10.026, 8.776, 5.445], [5.055, 3.831, 6.18], [1.397, 3.504, 15.15], [8.539, 0.894, 10.307], [8.08, 2.36, 7.886], [4.383, 6.49, 10.722], [9.714, 7.239, 11.083], [1.278, 9.419, 12.842], [10.437, 7.407, 7.644], [8.735, 3.2, 11.423], [5.292, 5.45, 6.112], [2.692, 6.386, 6.463], [2.711, 0.966, 9.607], [8.342, 5.941, 9.072], [5.362, 6.662, 11.974], [9.684, 5.929, 10.051], [0.071, 2.704, 6.804], [8.96, 0.892, 5.827], [2.064, 4.169, 10.094], [6.36, 1.373, 13.92], [1.281, 4.643, 12.788], [1.266, 0.342, 12.159], [9.948, 10.167, 6.295], [8.339, 5.241, 7.631], [8.464, 3.611, 5.613], [7.508, 1.537, 9.179], [10.246, 1.051, 12.398], [2.36, 1.357, 12.845], [6.425, 3.982, 12.263], [4.161, 2.634, 6.797], [5.199, 0.071, 7.946], [8.218, 5.172, 6.012], [0.951, 0.298, 6.293], [2.693, 2.35, 6.125], [10.4, 7.28, 6.013], [2.547, 5.174, 7.556], [3.906, 0.121, 8.924], [10.265, 8.488, 10.106], [8.208, 7.57, 8.912], [5.4, 6.366, 7.479], [3.919, 6.022, 5.429], [6.625, 0.3, 8.654], [1.715, 1.569, 8.454], [3.629, 1.828, 10.64], [4.995, 1.237, 6.82], [9.597, 8.398, 8.643], [3.162, 4.442, 8.884], [3.12, 7.67, 7.357], [1.366, 6.71, 5.611], [1.708, 4.896, 14.361], [7.858, 4.44, 16.806], [1.764, 9.846, 22.567], [1.765, 6.348, 22.571], [0.056, 2.754, 18.872], [1.151, 6.461, 17.09], [1.762, 2.845, 22.568], [6.178, 9.942, 16.888], [8.095, 6.3, 18.59], [3.817, 1.138, 18.415], [2.78, 9.831, 18.716], [2.82, 6.139, 18.216], [5.269, 6.403, 18.884], [6.491, 10.427, 14.73], [4.169, 4.598, 20.558], [5.35, 9.912, 18.82], [9.419, 4.604, 20.556], [2.915, 8.097, 22.143], [2.332, 1.019, 16.942], [7.673, 8.661, 17.366], [9.422, 8.096, 20.558], [7.755, 0.876, 17.014], [2.911, 1.096, 22.14], [6.69, 1.098, 20.754], [0.325, 8.127, 14.02], [0.329, 9.846, 21.038], [5.58, 6.348, 21.042], [3.864, 8.084, 18.363], [9.17, 7.974, 18.495], [9.416, 1.102, 20.555], [1.444, 4.598, 20.753], [9.455, 9.85, 22.506], [9.453, 2.85, 22.507], [0.876, 6.241, 14.976], [9.457, 6.348, 22.513], [0.12, 6.434, 18.924], [8.987, 8.816, 14.148], [1.239, 9.826, 17.16], [9.137, 4.571, 18.401], [6.694, 4.599, 20.752], [5.255, 4.497, 16.804], [0.589, 9.864, 15.275], [5.075, 8.24, 16.777], [4.165, 1.097, 20.557], [7.016, 6.347, 22.57], [4.206, 9.849, 22.515], [2.804, 3.101, 18.222], [6.57, 2.862, 17.093], [8.161, 1.098, 22.139], [10.317, 7.958, 16.872], [4.206, 6.345, 22.511], [8.165, 8.097, 22.142], [1.449, 8.097, 20.752], [2.912, 4.595, 22.142], [7.013, 2.85, 22.569], [6.696, 8.096, 20.753], [5.576, 2.849, 21.041], [7.015, 9.846, 22.568], [9.185, 1.26, 18.466], [5.108, 1.208, 16.899], [5.577, 9.846, 21.042], [7.974, 2.843, 18.698], [0.144, 7.065, 12.37], [0.326, 2.848, 21.038], [0.234, 4.621, 17.152], [8.163, 4.598, 22.141], [1.44, 1.097, 20.751], [1.211, 2.771, 16.964], [0.328, 6.349, 21.042], [5.315, 2.845, 18.895], [4.141, 4.622, 18.465], [4.171, 8.103, 20.56], [4.203, 2.847, 22.51], [6.828, 8.172, 13.104], [3.225, 5.298, 14.644], [9.149, 0.292, 14.958], [10.289, 9.891, 18.765], [2.354, 8.174, 16.883], [6.608, 6.45, 16.928], [5.349, 4.872, 13.969], [6.595, 6.64, 14.762], [10.259, 1.326, 16.741], [7.784, 1.207, 12.992]]}, "structure_after_r2SCAN": {"cell_angstrom": [10.5, 10.5, 28.0], "elements": "O Si O Si O O O Si Si Si Si O O O O O O O Si O O O O O O O O Si Si O O O Si Si Si Si O O O O O Si O Si Si O O Si O O O Si Si Si O O Si O O O O O O O O O O Si Si O O Si O O O O Hf O Hf O Hf O O O O O O O Hf O O O O Hf O Hf Hf Hf Hf Hf O O O O O O O O Hf Hf O O O O O O O O Hf Hf O O Hf O Hf O O Hf O Hf O Hf O O Hf O Hf O Hf Hf O Hf O O La O Dy O O Dy La O O O", "tags": "1110001101110111100011001101110100101100111100011110000000010000010000011221121111111212211212212211222212111121112221121222222221121121221211221111111111", "positions_angstrom": [[8.114, 7.641, 11.547], [3.566, 2.256, 12.156], [6.582, 2.627, 9.962], [8.991, 2.382, 6.532], [5.299, 9.043, 7.431], [9.316, 6.219, 5.446], [4.898, 1.712, 12.926], [8.832, 1.751, 11.657], [4.609, 7.704, 8.014], [2.268, 4.856, 11.524], [7.172, 3.86, 10.877], [1.64, 0.27, 10.592], [9.418, 9.768, 7.793], [6.454, 2.892, 14.821], [7.215, 5.175, 9.94], [2.806, 6.369, 11.295], [4.349, 5.22, 9.683], [3.86, 3.095, 8.319], [1.38, 1.75, 6.891], [6.755, 5.609, 5.438], [3.444, 3.879, 12.244], [4.535, 7.775, 9.628], [10.026, 8.776, 5.445], [5.055, 3.831, 6.18], [1.48, 3.961, 15.081], [8.525, 0.946, 10.282], [8.08, 2.36, 7.886], [4.315, 6.54, 10.67], [9.618, 7.304, 11.093], [1.262, 9.557, 12.852], [10.437, 7.407, 7.644], [8.706, 3.317, 11.309], [5.292, 5.45, 6.112], [2.692, 6.386, 6.463], [2.709, 0.98, 9.597], [8.342, 5.941, 9.072], [5.285, 6.714, 11.92], [9.645, 5.951, 10.107], [0.071, 2.704, 6.804], [8.96, 0.892, 5.827], [2.001, 4.217, 10.036], [6.271, 1.685, 13.766], [1.133, 4.872, 12.665], [1.217, 0.469, 12.146], [9.948, 10.167, 6.295], [8.339, 5.241, 7.631], [8.464, 3.611, 5.613], [7.482, 1.557, 9.157], [10.195, 1.181, 12.354], [2.265, 1.538, 12.808], [6.35, 3.968, 12.209], [4.161, 2.634, 6.797], [5.199, 0.071, 7.946], [8.218, 5.172, 6.012], [0.951, 0.298, 6.293], [2.693, 2.35, 6.125], [10.4, 7.28, 6.013], [2.547, 5.174, 7.556], [3.906, 0.121, 8.924], [10.232, 8.515, 10.113], [8.208, 7.57, 8.912], [5.4, 6.366, 7.479], [3.919, 6.022, 5.429], [6.625, 0.3, 8.654], [1.715, 1.569, 8.454], [3.586, 1.915, 10.598], [4.995, 1.237, 6.82], [9.597, 8.398, 8.643], [3.162, 4.442, 8.884], [3.12, 7.67, 7.357], [1.366, 6.71, 5.611], [1.654, 5.301, 14.172], [7.617, 4.854, 16.607], [1.509, 10.279, 22.349], [1.51, 6.781, 22.353], [-0.165, 3.19, 18.688], [0.931, 6.827, 16.911], [1.507, 3.279, 22.349], [5.948, 10.336, 16.691], [7.872, 6.729, 18.38], [3.597, 1.555, 18.204], [2.565, 10.248, 18.513], [2.607, 6.526, 17.993], [5.035, 6.816, 18.672], [6.373, 10.751, 14.609], [3.914, 5.032, 20.34], [5.123, 10.328, 18.625], [9.164, 5.037, 20.338], [2.66, 8.53, 21.925], [2.103, 1.437, 16.757], [7.459, 9.055, 17.119], [9.167, 8.529, 20.34], [7.515, 1.25, 16.905], [2.656, 1.53, 21.922], [6.435, 1.532, 20.536], [0.116, 8.43, 14.0], [0.074, 10.279, 20.82], [5.325, 6.781, 20.824], [3.631, 8.488, 18.15], [8.954, 8.388, 18.244], [9.161, 1.536, 20.337], [1.189, 5.032, 20.535], [9.2, 10.283, 22.288], [9.198, 3.284, 22.289], [0.774, 6.561, 14.849], [9.202, 6.781, 22.295], [-0.104, 6.868, 18.717], [8.785, 9.161, 13.96], [1.041, 10.247, 16.966], [8.887, 4.99, 18.185], [6.439, 5.033, 20.534], [5.035, 4.875, 16.58], [0.342, 10.273, 15.124], [4.834, 8.649, 16.574], [3.91, 1.531, 20.339], [6.761, 6.781, 22.352], [3.951, 10.282, 22.297], [2.583, 3.504, 18.074], [6.367, 3.25, 16.914], [7.906, 1.532, 21.921], [10.066, 8.289, 16.582], [3.951, 6.779, 22.293], [7.91, 8.53, 21.924], [1.194, 8.531, 20.533], [2.657, 5.029, 21.923], [6.758, 3.283, 22.35], [6.441, 8.53, 20.535], [5.321, 3.282, 20.823], [6.76, 10.28, 22.35], [8.975, 1.69, 18.258], [4.88, 1.611, 16.686], [5.322, 10.28, 20.824], [7.754, 3.266, 18.503], [-0.024, 7.253, 12.433], [0.071, 3.282, 20.82], [-0.036, 5.015, 16.935], [7.908, 5.032, 21.923], [1.185, 1.53, 20.533], [1.005, 3.197, 16.805], [0.073, 6.782, 20.824], [5.096, 3.259, 18.688], [3.93, 5.025, 18.246], [3.916, 8.537, 20.342], [3.948, 3.281, 22.292], [6.691, 8.437, 12.915], [3.148, 5.82, 14.273], [8.883, 0.615, 14.832], [10.06, 10.302, 18.532], [2.104, 8.574, 16.704], [6.379, 6.861, 16.73], [5.256, 5.122, 13.82], [6.428, 6.976, 14.587], [10.014, 1.806, 16.519], [7.717, 1.436, 12.899]]}, "notes_on_the_results": {"known_limit": "Where our DFT code holds a lanthanide's 4f shell in the core, it uses pslibrary's PAW files with an added f projector. That projector was set by agreement with VASP, so a repeat in VASP isn't wholly independent. "}, "run_times": ["melt and quench of 2 cells with the learned potential PET-MAD, 64 runs (154 atoms): 1,974 to 5,751 s each on 4 vCPUs (AMD EPYC, Intel Xeon).", "r²SCAN relaxation in our DFT code, 128 runs (154 atoms): 101 to 719 s each on 16 vCPUs (AMD EPYC, Intel Xeon).", "HSE06 single point in our DFT code, 4 runs (154 atoms): 476 to 935 s each on 16 vCPUs (AMD EPYC, Intel Xeon)."]}